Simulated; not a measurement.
{"formula": "Sc4IrZn3", "space_group": "P4/mmm", "property": "Mössbauer parameters", "of": {"nucleus": "193Ir"}, "method": {"name": "r²SCAN", "program": "dft", "known_error": "These runs use's own PAW data, which differ from the ground state's."}, "notes": ["Spin–orbit coupling is left out, which can move the gradients at and beside Ir. In our tests it moved some heavy elements' by next to nothing, and Bi's in Bi₂Se₃ by over half."], "caution": "Some of these results are doubtful; see the notes after them.", "structure": {"cell": {"a": 4.647, "c": 6.616}, "sites": [["Sc", "4i", 0, 0.5, 0.2426], ["Ir", "1a", 0, 0, 0], ["Zn", "1b", 0, 0, 0.5], ["Zn", "1c", 0.5, 0.5, 0], ["Zn", "1d", 0.5, 0.5, 0.5]], "relaxed_in": "r²SCAN", "starting_structure": "a calculated one from the Alexandria database"}, "values": {"sites": {"Ir": {"isomer_shift_mm_per_s": 1.82, "quadrupole_splitting_mm_per_s": -0.22}}}, "ground_state": {"method": "r²SCAN", "program": "dft", "energy_above_hull_meV_per_atom": 1, "magnetic_order": "none"}, "notes_on_the_results": {"notes": ["The parameters are for atoms at rest. Velocities are for the γ ray of 73 keV. The splitting has the sign of eQVzz, for the ground level's tabulated quadrupole moment Q of +751 mb (Stone, IAEA, INDC(NDS)-0833, 2021).", "At Ir, a coarser mesh of k-points changes the quadrupole splitting by 0.07 mm/s.", "So its gradient, in 10²¹ V/m², isn't given as a value: Vzz = −1.42 along c and η = 0.", "By Löwdin's projections in the DFT code, Ir's d orbitals hold 8.17 electrons, and dxy + dx²−y² − (dxz + dyz)/2 − dz² is −0.03, with z along the axis of Vzz. These counts move charge from anions to cations, so they compare only between sites with like neighbours, and to about 0.03 electron. A positive imbalance makes Vzz more positive, but uneven p orbitals, which aren't counted, often outweigh it.", "The isomer shift is against Ir metal, from the density at the nucleus by a straight line that is fitted to the measured shifts of 7 sites. So few sites make the known error itself unsure, and five of them are complex ions, which we calculated in salts of our own choice."]}, "run_times": {"this_property": ["r²SCAN single point with electric field gradients (8 atoms, 2,704 k-points): 34 s on 4 vCPUs (Intel Xeon).", "r²SCAN single point with electric field gradients on a coarser k-mesh as a check (8 atoms, 1,280 k-points): 50 s on 4 vCPUs (Intel Xeon).", "r²SCAN single point (8 atoms, 640 k-points): 22 s on 4 vCPUs (AMD EPYC).", "Together these used 7.1 vCPU-minutes."]}}